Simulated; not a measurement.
{"formula": "Rb3Ag2CaF9", "space_group": "P-3m1", "property": "band gap", "method": {"name": "HSE06, without phonons or spin–orbit coupling", "program": "dft", "known_error": "We have no test on such magnets, and in our tests on 44 magnetic insulators of 3d metals HSE06 missed the measured gap by 0.7 eV on average."}, "notes": ["Whether the gap is direct is judged in the zone of the magnetic cell, which is twice as large as the crystal's primitive cell and folds its bands.", "The remaining notes are on the crystal's structure and ground state.", "r²SCAN can choose the wrong magnetic order, or give one to a crystal that really has none."], "caution": "The crystal's structure or ground state is in some doubt; see the notes after the results.", "structure": {"cell": {"a": 6.211, "c": 7.607}, "sites": [["Rb", "1a", 0, 0, 0], ["Rb", "2d", "1/3", "2/3", 0.331], ["Ag", "2d", "1/3", "2/3", 0.8375], ["Ca", "1b", 0, 0, 0.5], ["F", "3e", 0.5, 0, 0], ["F", "6i", 0.1665, 0.8335, 0.67]], "relaxed_in": "r²SCAN", "starting_structure": "a calculated one from the Alexandria database"}, "values": {"band_gap_eV": 0.76, "gap_type": "direct", "least_direct_gap_eV": 0.76, "sizes_of_the_largest_moments_within_atomic_spheres_μB": {"Ag": 0.63, "F": 0.1}}, "ground_state": {"method": "r²SCAN", "program": "dft", "energy_above_hull_meV_per_atom": 27, "band_gap_eV": 0.32, "magnetic_order": "antiferromagnetic"}, "notes_on_the_results": {"notes": ["The remaining notes are on the crystal's structure and ground state.", "In its magnetic order, a distortion strains the crystal by up to 1.0% and shifts atoms by up to 0.03 Å, which is averaged out in the structure that is given."]}, "run_times": {"this_property": ["HSE06 single point with band energies (30 atoms, 18 k-points, bands at 9 k-points, spin-polarised): 3.6 min on 16 vCPUs (Intel Xeon).", "HSE06 single point with band energies (30 atoms, 18 k-points, bands at 9 k-points, spin-polarised): 1.7 min on 32 vCPUs (Intel Xeon).", "PBEsol+U single point, 2 runs (30 atoms, 8 k-points, spin-polarised): 15 to 18 s each on 4 vCPUs (Intel Xeon).", "PBEsol+U search for the lowest filling of the orbitals (30 atoms, 8 k-points, spin-polarised, light settings): 3.9 min on 4 vCPUs (Intel Xeon).", "Together these used 2.2 vCPU-hours."]}}